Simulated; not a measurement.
{"formula": "Cs2PbI3Br", "space_group": "I4mm", "property": "point defect", "of": {"defect": "I vacancy", "site_is_one_of": [["I", "2a", 0, 0, 0.8018], ["I", "4b", 0, 0.5, 0.1344]]}, "method": {"name": "r²SCAN+rVV10 supercell at one k-point, searched from several starting structures in PBEsol, corrected for its size, and set against HSE06's band edges", "program": "VASP 6.6.1, with our DFT code for the band edges and the permittivity, and pydefect 0.10.1 for the correction", "known_error": "Seven anion vacancies' levels were 0.6 eV from measured ones on average; formation energies were 0.5 eV off for Schottky and Frenkel pairs, nearly all in halides, and a like calculation of neutral oxygen vacancies was 0.8 eV off."}, "notes": ["Only the nearest neighbours are listed, so longer bonds may be left out.", "The remaining notes are on the crystal's structure and ground state.", "Without spin–orbit coupling, the gap in r²SCAN+rVV10 of a halide of Tl or Pb is typically about 10% too narrow.", "With spin–orbit coupling a gap in r²SCAN+rVV10 is usually too narrow, so it needn't be nearer the real one than the gap without."], "caution": "Some of these results are doubtful; see the notes after them.", "values": {"stable_charges": null, "transition_levels": null, "formation_energy_with_fermi_level_at_valence_band_top_eV": null, "formation_energy_with_fermi_level_in_mid_gap_eV": null}, "structure": {"cell": {"a": 6.225, "c": 18.599}, "sites": [["Cs", "2a", 0, 0, 0], ["Cs", "2a", 0, 0, 0.2786], ["Pb", "2a", 0, 0, 0.6273], ["I", "2a", 0, 0, 0.8018], ["I", "4b", 0, 0.5, 0.1344], ["Br", "2a", 0, 0, 0.4692]], "relaxed_in": "r²SCAN+rVV10", "starting_structure": "a calculated one from the Open Quantum Materials Database"}, "ground_state": {"method": "r²SCAN+rVV10", "program": "our DFT code", "energy_above_hull_meV_per_atom": 72, "magnetic_order": "none"}, "notes_on_the_results": {"notes": ["Charges from +1 to −1 were calculated, in a supercell of 56 atoms whose images lie 12.4 Å apart. There, at one mean-value k-point, away from Γ, VASP relaxed eight defect structures with PBEsol, and then, with r²SCAN+rVV10, the best at each charge that the defect held. A relaxation stops, often at its first step in the second functional, once it is predicted to gain under 4 meV more in the first or 8 meV in the second, and that gain is counted. One that runs out of steps may have up to 50 meV left. The size correction (after Kumagai and Oba) uses a static permittivity taken as 6.9 to 17.4 by axis. In our DFT code's perturbation theory with r²SCAN a polar vibration is too near zero in frequency to fix the permittivity, and that vibration is taken as real and very soft.", "The band edges are HSE06's, by our DFT code, 2.4 eV apart. Aligned by the mean electrostatic potential, HSE06's valence-band top lies 0.18 eV below r²SCAN+rVV10's, and its conduction-band bottom 0.07 eV above r²SCAN+rVV10's, whose gap is 2.11 eV with the supercell's settings. These values leave out spin–orbit coupling, which narrows the ground state's gap by 0.87 eV. Unless it is said below, a deep level stays put while those edges move, so its depth changes by that edge's shift.", "The defect's levels aren't settled, since at a charge of +1, 0 and −1 the whole cell rearranged. Started from the same rearrangement, the perfect supercell falls by 0.93 eV in PBEsol, so at the search's rough settings the crystal itself isn't stable.", "The study goes on without counting those runs of the defect, so none of the numbers below is settled. That leaves no calculated state at a charge of +1 and 0, though one there may be stable. It may lie far lower, so any formation energy below may be far too high, and any charge beyond those that were calculated is a guess. Started from the distortion around one of the defect's states, the perfect supercell falls by 0.82 eV in PBEsol, and each state's energy may hold a gain of that kind. As the Fermi level rises through the gap, the defect's charge goes from 0 to −1. (0/−1) isn't settled: at a charge of 0, a state that holds its hole may be missing. It isn't known whether the defect can turn positive.", "At a charge of −1, one Pb atom nearby moves 1.7 Å towards the site, and then has 4 I at 3.24 Å.", "Formation energy, not settled: 2.70 eV with the Fermi level in mid-gap (3.86 eV or less at the valence-band top and 1.52 eV at the conduction-band bottom), under the conditions of growth that favour the defect most, with a chemical potential, counted from the element at 0 K, of −1.19 eV for I, in equilibrium with elemental Pb, solid CsPbI₃ from the Materials Project and solid CsI from the Materials Project. Under the conditions that favour it least, it costs 0.13 eV more. These energies put the crystal 72 meV per atom above its competing phases of other formulas, so it is taken as level with them, which narrows the chemical potentials' range or fixes them.", "At a charge of +1, 0 and −1 at least one starting structure didn't settle, or rearranged the whole cell, and is left out. It didn't settle on every site, so a lower one may have been missed. Not every starting structure settled in the search for a distortion that traps a hole at a charge of −1, so a lower state at a charge of 0 may have been missed.", "These further numbers aren't settled. States at a charge of +1, 0 and −1 aren't counted, since the whole cell rearranged. If they are counted, then by r²SCAN+rVV10's own states, at +1, 0 and −1, (0/−1) lies 0.19 eV inside the conduction band, the charge is +1 throughout the gap, the uncounted state at a charge of 0 misses being stable by 0.28 eV and the uncounted state at a charge of −1 misses being stable by 0.47 eV. A rearranged cell's energy may include the 0.93 eV that the perfect supercell gains too. The formation energy in mid-gap is then −0.53 eV, under the conditions of growth that favour the defect most."]}, "run_times": {"this_property": ["Our DFT code, r²SCAN single point, 2 runs (7 atoms): 9 s (32 k-points) and 13 s (100 k-points) on 4 vCPUs (Intel Xeon).", "Our DFT code, r²SCAN single point with band energies, 7 runs (7 atoms): from 10 s (32 k-points, bands at 7 k-points) to 19 s (32 k-points, bands at 39 k-points) on 4 vCPUs, summing to 92 s.", "Our DFT code, HSE06 single point (7 atoms, 32 k-points): 3.1 min on 16 vCPUs (AMD EPYC).", "Our DFT code, r²SCAN DFPT Γ-point phonons, permittivity and Born charges with their ground state (7 atoms, 36 k-points, 1,125-point k-mesh for the density and further k-points of its own for the field's response): 2.8 min on 16 vCPUs (Intel Xeon).", "Our DFT code, r²SCAN DFPT Γ-point phonons with their ground state (7 atoms, 200 k-points): 1.8 min on 16 vCPUs (Intel Xeon).", "pydefect, finite-size charge corrections, 9 runs: 2 to 4 s each on 4 vCPUs, summing to 23 s.", "Its runs, timed or not, include those on the perfect crystal, and any on an element, but not those behind its hull of competing phases."]}}